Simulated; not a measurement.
{"formula": "Cs3CaTc2O8", "space_group": "P-3m1", "property": "relaxed structure and formation energy", "method": {"name": "r²SCAN", "program": "dft", "known_error": "On oxides and halides in our tests, it missed measured formation enthalpies by 0.07 eV per atom and volumes by 1% on average. Its competing phases and elements may have used any of our builds. Put on one zero, their energies agreed within 0.13 meV per atom in nine of ten, but about one magnetic run in fifty ended in another state."}, "notes": ["A learned potential took the relaxation's first steps, and DFT finished it. No distortion of lower symmetry was looked for, except any that an order of spins or orbitals brings, so the crystal may be unstable against one.", "The hull is built from a list of measured and predicted phases of these elements, in the same method. Most of those were relaxed by a learned potential and then loosely by DFT, which in a few left the potential's cell as it was.", "In our tests the cohesive energies of 22 transition metals missed by 0.4 eV per atom on average, and a compound carries its elements' errors in proportion.", "The density takes Tc's mass number as 98.", "The states at the Fermi level are averaged over about 0.1 eV.", "A label such as Cs1 counts that element's sites, in the structure's order.", "The formation energy is relative to bcc Cs, fcc Ca, hcp Tc and O₂ molecules.", "Our list of phases has no other structure of this formula, so none was compared.", "Technetium has no stable isotope, so this crystal is radioactive.", "Without a U, r²SCAN can turn an insulating oxide or halide with moments into a metal.", "r²SCAN can give a metal moments that are too large, or that the real one lacks, and can choose the wrong order."], "caution": "Some of these results are doubtful; see the notes after them.", "values": {"formation_energy_eV_per_atom": -2.005, "energy_above_hull_meV_per_atom": 58, "cohesive_energy_eV_per_atom": 4.82, "band_gap_eV": 0.0, "states_at_fermi_level_per_eV_per_atom": 0.5, "unenhanced_sommerfeld_coefficient_mJ_per_K2_per_mol_of_atoms": 1.19, "density_g_per_cm3": 4.51, "volume_Å3_per_atom": 20.04, "magnetic_order": "ferromagnetic", "kind_of_order_is_decided_in_this_method": false, "net_moment_μB_per_formula_unit": 3.0, "dimensions_of_bonding": 3, "is_polar": false, "nearest_neighbours_Å": {"Tc–O": 1.75, "Ca–O": 2.37, "Cs–O": 2.91}, "neighbours": {"Cs1": "12 O (6 at 3.36 and 6 at 3.63 Å)", "Cs2": "10 O (1 at 2.91, 6 at 3.14 and 3 at 3.39 Å)", "Ca": "6 O at 2.37 Å [CaO₆ octahedron]", "Tc": "4 O (1 at 1.75 and 3 at 1.81 Å) [TcO₄ tetrahedron]", "O1": "1 Tc at 1.75 Å and 4 Cs (1 at 2.91 and 3 at 3.63 Å)", "O2": "1 Tc at 1.81 Å, 1 Ca at 2.37 Å and 4 Cs (2 at 3.14, 1 at 3.36 and 1 at 3.39 Å)"}, "shortest_distances_of_other_pairs_Å": {"Cs–Tc": 3.61, "Cs–Ca": 3.94}, "lowest_mixture_of_other_formulas": [{"formula": "Cs2TcO4", "space_group": "Pnma", "share_of_atoms": 0.75, "formation_energy_eV_per_atom": -1.865, "structure_is_by_analogy": true}, {"formula": "CaTcO3", "space_group": "Pnma", "share_of_atoms": 0.179, "formation_energy_eV_per_atom": -2.433, "structure_is_from": "the Materials Project"}, {"formula": "CaO", "space_group": "Fm-3m", "share_of_atoms": 0.071, "formation_energy_eV_per_atom": -3.219, "structure_is_from": "the Materials Project"}], "energy_above_that_mixture_meV_per_atom": 58}, "structure": {"cell": {"a": 6.259, "c": 8.272}, "sites": [["Cs", "1a", 0, 0, 0], ["Cs", "2d", "1/3", "2/3", 0.3109], ["Ca", "1b", 0, 0, 0.5], ["Tc", "2d", "1/3", "2/3", 0.7469], ["O", "2d", "1/3", "2/3", 0.9587], ["O", "6i", 0.1776, 0.8224, 0.6668]], "relaxed_in": "r²SCAN", "before_relaxation": {"source": "a calculated one from the Alexandria database", "space_group": "P-3m1", "cell": {"a": 6.347, "c": 8.4}, "sites": [["Cs", "1a", 0, 0, 0], ["Cs", "2d", "1/3", "2/3", 0.3089], ["Ca", "1b", 0, 0, 0.5], ["Tc", "2d", "1/3", "2/3", 0.7456], ["O", "2d", "1/3", "2/3", 0.9573], ["O", "6i", 0.1774, 0.8226, 0.6662]]}}, "notes_on_the_results": {"notes": ["Through its 6 O, Ca shares corners with 6 Tc. Through its 4 O, Tc shares corners with 3 Ca. That count leaves out Cs.", "The magnetic order is undecided, since the lowest states are too close to rank with confidence.", "A distortion to a lower symmetry strains the crystal by up to 0.4% and shifts atoms by up to 0.02 Å, which is averaged out in the structure that is given.", "Its Fermi level lies about 0.2 eV below a gap of about 0.6 eV, with 1 hole between them for every 14 atoms."]}, "run_times": {"relaxation_and_ground_state": ["The learned potential PET-MAD, first guess at the structure, which DFT may not use (14 atoms): 10 s on 4 vCPUs (AMD EPYC).", "r²SCAN single point, 8 runs (14 atoms): from 6 s (100 k-points, light settings) to 34 s (100 k-points, spin-polarised, light settings) on 4 vCPUs, summing to 1.7 min.", "r²SCAN single point, 17 runs (spin-polarised): from 10 s (14 atoms, 72 k-points, light settings) to 1.7 min (28 atoms, 192 k-points) on 16 vCPUs (Intel Xeon), summing to 9.5 min.", "r²SCAN relaxation, 5 runs (spin-polarised): from 27 s (14 atoms, 144 k-points, 6 steps) to 65 s (28 atoms, 72 k-points, 5 steps) on 16 vCPUs (Intel Xeon), summing to 4.3 min.", "r²SCAN single point with band energies, 2 runs (14 atoms, 320 k-points, spin-polarised): 57 s (bands at 21 k-points) and 67 s (bands at 222 k-points) on 16 vCPUs (Intel Xeon).", "Together these used 4.3 vCPU-hours."]}}